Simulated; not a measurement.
{"material": "amorphous Hf₀.₆B₀.₄O₁.₈ on 4H-SiC", "family": "amorphous insulators on GaN and silicon carbide", "design": {"channel": "4H-SiC", "host": "Hf", "guest": "B", "share": 0.4, "nitrogen": 0}, "what": "one periodic stack of amorphous Hf₀.₆B₀.₄O₁.₈ and 4H-SiC(0001), with two interfaces", "formula": "Hf21B14C120H24O75Si120", "method": "Quenched from the melt with the learned potential PET-MAD, and partly relaxed in r²SCAN with the channel's inner planes held. The barriers use this stack's line-up, HSE06 edges for the channel, and dielectric-dependent PBE0 edges for the vibrating glass. The channel is two mirrored halves, whose backs are capped with hydrogen and face each other across a gap.", "check_against_measurements": {"summary": "Barriers for holes were compared with 18 photoemission values from three groups, mostly of simple oxides on GaN. A change of insulator within one group's values was 0.63 eV off, against 1.03 eV for predicting no change, but among the metal oxides alone it was hardly better than predicting no change. Barriers for electrons failed the same check (1.6 eV off, no better than no change), and oxynitrides, the interface's own dipole and the other properties are unchecked.", "properties": {"barrier for holes": {"bar": "missed, with an error in a change of 0.63 eV, where 0.5 was allowed and predicting no change gives 1.03", "least_change_taken_as_resolved": "0.65 eV"}}, "failed": {"barrier for electrons": "an error in a change of 1.63 eV, against a bar of 0.50 and 1.60 for predicting no change"}}, "known_limit": "Against 12 measured cases on GaN and SiC, ten of this method's conduction edges were within about 0.8 eV, as often high as low. MgO's was about 3 eV too low, and that of an oxide of Al and Ti 1.5 eV too high. So a change in the barrier for electrons between insulators was no better than predicting none.", "caveats": ["By our own rule, a cell is partly crystallised if its cations' strongest Bragg peak is over half a perfect crystal's. Glassy ones have 0.15 to 0.4 of it, and some lie between.", "The hybrid's gaps of these glasses can miss those of real films by about 2 eV either way. Silica's is 9.9 eV against a measured 8.9 (Afanas'ev and Stesmans, 2000), and MgO's barriers on GaN are 2.3 eV for holes and 0.1 for electrons, against a measured 1.2 and 2.8 (Supardan and colleagues, 2019)."], "against_photoemission": "This very pair wasn't compared. In the check's HfO₂ on 4H-SiC, the insulator's conduction edge over the channel's valence edge is 0.23 eV above one group's measured value, and the barrier for holes is 0.57 eV above one group's measured value. This design may miss by another amount.", "quench_ps": 13.8, "partly_crystallised": false, "strongest_bragg_peak_of_the_cations": 0.266, "barriers_ev": {"electrons": 1.119, "holes": 2.755}, "r2scan_gap_at_one_k_point_ev": 3.006, "largest_force_left_ev_angstrom": 0.239, "structure_from_learned_potential": {"lattice_angstrom": [[9.228, 5.328, 0.0], [-9.228, 5.328, 0.0], [0.0, 0.0, 44.629]], "sites_fractional": [["Si", 0.9959, 0.5017, 0.615], ["Si", 0.1603, 0.8353, 0.6129], ["Si", 0.9982, 0.0033, 0.613], ["Si", 0.1639, 0.3344, 0.6143], ["Si", 0.3298, 0.6707, 0.6139], ["Si", 0.3317, 0.1725, 0.6147], ["Si", 0.4981, 0.5054, 0.6148], ["Si", 0.6638, 0.8409, 0.615], ["Si", 0.4981, 0.0059, 0.6126], ["Si", 0.6649, 0.3372, 0.6148], ["Si", 0.8364, 0.6732, 0.6133], ["Si", 0.8327, 0.172, 0.6148], ["C", 0.1626, 0.6683, 0.6003], ["C", 0.3296, 0.0036, 0.6004], ["C", 0.1661, 0.1699, 0.5996], ["C", 0.3304, 0.5031, 0.6004], ["C", 0.497, 0.8371, 0.5995], ["C", 0.4993, 0.3378, 0.6004], ["C", 0.6666, 0.6725, 0.6016], ["C", 0.8311, 0.0046, 0.6002], ["C", 0.6667, 0.1715, 0.6001], ["C", 0.8306, 0.5026, 0.6001], ["C", 0.9982, 0.8381, 0.5982], ["C", 0.9989, 0.3366, 0.6003], ["Si", 0.1657, 0.6664, 0.5578], ["Si", 0.3324, 0.0007, 0.5577], ["Si", 0.1669, 0.1673, 0.5576], ["Si", 0.3326, 0.5003, 0.558], ["Si", 0.4996, 0.8338, 0.5576], ["Si", 0.5, 0.3342, 0.558], ["Si", 0.6666, 0.6677, 0.5583], ["Si", 0.8326, 0.0008, 0.5579], ["Si", 0.6671, 0.1677, 0.5577], ["Si", 0.8326, 0.5001, 0.5579], ["Si", 0.9996, 0.8341, 0.5569], ["Si", 0.9999, 0.3338, 0.5579], ["C", 0.1667, 0.5, 0.5436], ["C", 0.3333, 0.8333, 0.5436], ["C", 0.1667, 1.0, 0.5436], ["C", 0.3333, 0.3333, 0.5436], ["C", 0.5, 0.6667, 0.5436], ["C", 0.5, 0.1667, 0.5436], ["C", 0.6667, 0.5, 0.5436], ["C", 0.8333, 0.8333, 0.5436], ["C", 0.6667, 1.0, 0.5436], ["C", 0.8333, 0.3333, 0.5436], ["C", 0.0, 0.6667, 0.5436], ["C", 0.0, 0.1667, 0.5436], ["Si", 0.1667, 0.5, 0.5012], ["Si", 0.3333, 0.8333, 0.5012], ["Si", 0.1667, 1.0, 0.5012], ["Si", 0.3333, 0.3333, 0.5012], ["Si", 0.5, 0.6667, 0.5012], ["Si", 0.5, 0.1667, 0.5012], ["Si", 0.6667, 0.5, 0.5012], ["Si", 0.8333, 0.8333, 0.5012], ["Si", 0.6667, 1.0, 0.5012], ["Si", 0.8333, 0.3333, 0.5012], ["Si", 0.0, 0.6667, 0.5012], ["Si", 0.0, 0.1667, 0.5012], ["C", 0.1667, 0.6667, 0.4871], ["C", 0.3333, 0.0, 0.4871], ["C", 0.1667, 0.1667, 0.4871], ["C", 0.3333, 0.5, 0.4871], ["C", 0.5, 0.8333, 0.4871], ["C", 0.5, 0.3333, 0.4871], ["C", 0.6667, 0.6667, 0.4871], ["C", 0.8333, 0.0, 0.4871], ["C", 0.6667, 0.1667, 0.4871], ["C", 0.8333, 0.5, 0.4871], ["C", 0.0, 0.8333, 0.4871], ["C", 0.0, 0.3333, 0.4871], ["Si", 0.1667, 0.6667, 0.4448], ["Si", 0.3333, 0.0, 0.4448], ["Si", 0.1667, 0.1667, 0.4448], ["Si", 0.3333, 0.5, 0.4448], ["Si", 0.5, 0.8333, 0.4448], ["Si", 0.5, 0.3333, 0.4448], ["Si", 0.6667, 0.6667, 0.4448], ["Si", 0.8333, 0.0, 0.4448], ["Si", 0.6667, 0.1667, 0.4448], ["Si", 0.8333, 0.5, 0.4448], ["Si", 0.0, 0.8333, 0.4448], ["Si", 0.0, 0.3333, 0.4448], ["C", 1.0, 0.5, 0.4308], ["C", 0.1667, 0.8333, 0.4308], ["C", 0.0, 0.0, 0.4308], ["C", 0.1667, 0.3333, 0.4308], ["C", 0.3333, 0.6667, 0.4308], ["C", 0.3333, 0.1667, 0.4308], ["C", 0.5, 0.5, 0.4308], ["C", 0.6667, 0.8333, 0.4308], ["C", 0.5, 1.0, 0.4308], ["C", 0.6667, 0.3333, 0.4308], ["C", 0.8333, 0.6667, 0.4308], ["C", 0.8333, 0.1667, 0.4308], ["Si", 1.0, 0.5, 0.3884], ["Si", 0.1667, 0.8333, 0.3884], ["Si", 0.0, 0.0, 0.3884], ["Si", 0.1667, 0.3333, 0.3884], ["Si", 0.3333, 0.6667, 0.3884], ["Si", 0.3333, 0.1667, 0.3884], ["Si", 0.5, 0.5, 0.3884], ["Si", 0.6667, 0.8333, 0.3884], ["Si", 0.5, 1.0, 0.3884], ["Si", 0.6667, 0.3333, 0.3884], ["Si", 0.8333, 0.6667, 0.3884], ["Si", 0.8333, 0.1667, 0.3884], ["C", 0.1667, 0.6667, 0.3742], ["C", 0.3333, 0.0, 0.3742], ["C", 0.1667, 0.1667, 0.3742], ["C", 0.3333, 0.5, 0.3742], ["C", 0.5, 0.8333, 0.3742], ["C", 0.5, 0.3333, 0.3742], ["C", 0.6667, 0.6667, 0.3742], ["C", 0.8333, 0.0, 0.3742], ["C", 0.6667, 0.1667, 0.3742], ["C", 0.8333, 0.5, 0.3742], ["C", 0.0, 0.8333, 0.3742], ["C", 0.0, 0.3333, 0.3742], ["H", 0.1667, 0.6667, 0.3503], ["H", 0.3333, 0.0, 0.3503], ["H", 0.1667, 0.1667, 0.3503], ["H", 0.3333, 0.5, 0.3503], ["H", 0.5, 0.8333, 0.3503], ["H", 0.5, 0.3333, 0.3503], ["H", 0.6667, 0.6667, 0.3503], ["H", 0.8333, 0.0, 0.3503], ["H", 0.6667, 0.1667, 0.3503], ["H", 0.8333, 0.5, 0.3503], ["H", 0.0, 0.8333, 0.3503], ["H", 0.0, 0.3333, 0.3503], ["Si", 0.0038, 0.5019, 0.9996], ["Si", 0.1688, 0.8362, 0.9988], ["Si", 0.9961, 0.0013, 0.9994], ["Si", 0.1709, 0.333, 0.9992], ["Si", 0.3339, 0.6689, 0.0007], ["Si", 0.3353, 0.1682, 0.9992], ["Si", 0.4992, 0.5007, 0.0013], ["Si", 0.6643, 0.8304, 0.9992], ["Si", 0.4999, 0.9989, 0.0005], ["Si", 0.6667, 0.3328, 0.0025], ["Si", 0.8332, 0.6651, 0.0006], ["Si", 0.829, 0.1706, 0.9996], ["C", 0.167, 0.669, 0.0142], ["C", 0.3338, 0.0017, 0.0138], ["C", 0.1665, 0.1659, 0.0133], ["C", 0.3323, 0.5006, 0.0144], ["C", 0.5005, 0.8328, 0.0144], ["C", 0.5003, 0.3344, 0.0146], ["C", 0.6671, 0.6666, 0.0147], ["C", 0.8294, 0.0018, 0.013], ["C", 0.6647, 0.1657, 0.0153], ["C", 0.8362, 0.5002, 0.0142], ["C", 0.0003, 0.835, 0.0129], ["C", 0.0017, 0.3327, 0.013], ["Si", 0.1667, 0.6673, 0.0563], ["Si", 0.3332, 0.0003, 0.0561], ["Si", 0.1665, 0.1664, 0.056], ["Si", 0.3329, 0.5001, 0.0565], ["Si", 0.5002, 0.8331, 0.0564], ["Si", 0.4998, 0.3333, 0.0567], ["Si", 0.6667, 0.6668, 0.0566], ["Si", 0.8323, 0.0005, 0.0559], ["Si", 0.6663, 0.166, 0.057], ["Si", 0.8343, 0.5003, 0.0565], ["Si", 0.0004, 0.8339, 0.0559], ["Si", 0.0005, 0.3331, 0.0559], ["C", 0.1667, 0.5, 0.0704], ["C", 0.3333, 0.8333, 0.0704], ["C", 0.1667, 1.0, 0.0704], ["C", 0.3333, 0.3333, 0.0704], ["C", 0.5, 0.6667, 0.0704], ["C", 0.5, 0.1667, 0.0704], ["C", 0.6667, 0.5, 0.0704], ["C", 0.8333, 0.8333, 0.0704], ["C", 0.6667, 1.0, 0.0704], ["C", 0.8333, 0.3333, 0.0704], ["C", 0.0, 0.6667, 0.0704], ["C", 0.0, 0.1667, 0.0704], ["Si", 0.1667, 0.5, 0.1128], ["Si", 0.3333, 0.8333, 0.1128], ["Si", 0.1667, 1.0, 0.1128], ["Si", 0.3333, 0.3333, 0.1128], ["Si", 0.5, 0.6667, 0.1128], ["Si", 0.5, 0.1667, 0.1128], ["Si", 0.6667, 0.5, 0.1128], ["Si", 0.8333, 0.8333, 0.1128], ["Si", 0.6667, 1.0, 0.1128], ["Si", 0.8333, 0.3333, 0.1128], ["Si", 0.0, 0.6667, 0.1128], ["Si", 0.0, 0.1667, 0.1128], ["C", 0.1667, 0.6667, 0.127], ["C", 0.3333, 0.0, 0.127], ["C", 0.1667, 0.1667, 0.127], ["C", 0.3333, 0.5, 0.127], ["C", 0.5, 0.8333, 0.127], ["C", 0.5, 0.3333, 0.127], ["C", 0.6667, 0.6667, 0.127], ["C", 0.8333, 0.0, 0.127], ["C", 0.6667, 0.1667, 0.127], ["C", 0.8333, 0.5, 0.127], ["C", 0.0, 0.8333, 0.127], ["C", 0.0, 0.3333, 0.127], ["Si", 0.1667, 0.6667, 0.1693], ["Si", 0.3333, 0.0, 0.1693], ["Si", 0.1667, 0.1667, 0.1693], ["Si", 0.3333, 0.5, 0.1693], ["Si", 0.5, 0.8333, 0.1693], ["Si", 0.5, 0.3333, 0.1693], ["Si", 0.6667, 0.6667, 0.1693], ["Si", 0.8333, 0.0, 0.1693], ["Si", 0.6667, 0.1667, 0.1693], ["Si", 0.8333, 0.5, 0.1693], ["Si", 0.0, 0.8333, 0.1693], ["Si", 0.0, 0.3333, 0.1693], ["C", 1.0, 0.5, 0.1832], ["C", 0.1667, 0.8333, 0.1832], ["C", 0.0, 0.0, 0.1832], ["C", 0.1667, 0.3333, 0.1832], ["C", 0.3333, 0.6667, 0.1832], ["C", 0.3333, 0.1667, 0.1832], ["C", 0.5, 0.5, 0.1832], ["C", 0.6667, 0.8333, 0.1832], ["C", 0.5, 1.0, 0.1832], ["C", 0.6667, 0.3333, 0.1832], ["C", 0.8333, 0.6667, 0.1832], ["C", 0.8333, 0.1667, 0.1832], ["Si", 1.0, 0.5, 0.2257], ["Si", 0.1667, 0.8333, 0.2257], ["Si", 0.0, 0.0, 0.2257], ["Si", 0.1667, 0.3333, 0.2257], ["Si", 0.3333, 0.6667, 0.2257], ["Si", 0.3333, 0.1667, 0.2257], ["Si", 0.5, 0.5, 0.2257], ["Si", 0.6667, 0.8333, 0.2257], ["Si", 0.5, 1.0, 0.2257], ["Si", 0.6667, 0.3333, 0.2257], ["Si", 0.8333, 0.6667, 0.2257], ["Si", 0.8333, 0.1667, 0.2257], ["C", 0.1667, 0.6667, 0.2398], ["C", 0.3333, 0.0, 0.2398], ["C", 0.1667, 0.1667, 0.2398], ["C", 0.3333, 0.5, 0.2398], ["C", 0.5, 0.8333, 0.2398], ["C", 0.5, 0.3333, 0.2398], ["C", 0.6667, 0.6667, 0.2398], ["C", 0.8333, 0.0, 0.2398], ["C", 0.6667, 0.1667, 0.2398], ["C", 0.8333, 0.5, 0.2398], ["C", 0.0, 0.8333, 0.2398], ["C", 0.0, 0.3333, 0.2398], ["H", 0.1667, 0.6667, 0.2638], ["H", 0.3333, 0.0, 0.2638], ["H", 0.1667, 0.1667, 0.2638], ["H", 0.3333, 0.5, 0.2638], ["H", 0.5, 0.8333, 0.2638], ["H", 0.5, 0.3333, 0.2638], ["H", 0.6667, 0.6667, 0.2638], ["H", 0.8333, 0.0, 0.2638], ["H", 0.6667, 0.1667, 0.2638], ["H", 0.8333, 0.5, 0.2638], ["H", 0.0, 0.8333, 0.2638], ["H", 0.0, 0.3333, 0.2638], ["B", 0.7113, 0.6836, 0.7754], ["O", 0.8676, 0.6899, 0.6496], ["O", 0.0897, 0.9945, 0.9205], ["O", 0.1336, 0.8268, 0.6493], ["O", 0.5833, 0.4393, 0.9184], ["B", 0.3111, 0.936, 0.7288], ["Hf", 0.4768, 0.9502, 0.8596], ["O", 0.0178, 0.4985, 0.9631], ["O", 0.2517, 0.6691, 0.9088], ["O", 0.8853, 0.9924, 0.7113], ["O", 0.11, 0.554, 0.8568], ["O", 0.3961, 0.4759, 0.8355], ["Hf", 0.7288, 0.2126, 0.8273], ["O", 0.847, 0.9033, 0.8416], ["O", 0.6215, 0.3661, 0.7499], ["O", 0.4582, 0.3079, 0.7025], ["Hf", 0.8356, 0.3655, 0.6832], ["O", 0.3093, 0.4971, 0.7139], ["O", 0.4421, 0.7514, 0.8589], ["O", 0.4208, 0.6497, 0.7565], ["O", 0.798, 0.7615, 0.9048], ["O", 0.8737, 0.1716, 0.8097], ["O", 0.6637, 0.3266, 0.652], ["O", 0.3295, 0.6723, 0.9637], ["O", 0.9209, 0.5872, 0.8807], ["Hf", 0.4898, 0.1623, 0.6824], ["O", 0.1597, 0.317, 0.6512], ["O", 0.7012, 0.0919, 0.8681], ["O", 0.1931, 0.3433, 0.9618], ["O", 0.0012, 0.7731, 0.6936], ["O", 0.1134, 0.0562, 0.8036], ["B", 0.1699, 0.9076, 0.8476], ["Hf", 0.5819, 0.4539, 0.828], ["Hf", 0.3409, 0.365, 0.6802], ["O", 0.1588, 0.2213, 0.7058], ["B", 0.9681, 0.6795, 0.8131], ["O", 0.2147, 0.5907, 0.8016], ["Hf", 0.8589, 0.196, 0.8987], ["O", 0.8265, 0.6194, 0.8204], ["O", 0.5036, 0.7397, 0.7087], ["B", 0.9768, 0.507, 0.8671], ["O", 0.495, 0.014, 0.6495], ["B", 0.4132, 0.6322, 0.7268], ["O", 0.6785, 0.3462, 0.7999], ["O", 0.3434, 0.1862, 0.963], ["B", 0.9893, 0.0204, 0.9334], ["O", 0.6592, 0.8094, 0.9628], ["O", 0.8368, 0.5068, 0.7197], ["B", 0.7365, 0.4905, 0.741], ["B", 0.5747, 0.3172, 0.7784], ["B", 0.1712, 0.0526, 0.8954], ["O", 0.4993, 0.9884, 0.9642], ["Hf", 0.1683, 0.4946, 0.9369], ["O", 0.5589, 0.0374, 0.8188], ["Hf", 0.8657, 0.7566, 0.8639], ["O", 0.8652, 0.3613, 0.8639], ["O", 0.6674, 0.5649, 0.8647], ["O", 0.6745, 0.3235, 0.9658], ["O", 0.0277, 0.9306, 0.7451], ["B", 0.0008, 0.7652, 0.6634], ["O", 0.342, 0.1876, 0.6516], ["Hf", 0.9786, 0.1382, 0.6782], ["O", 0.9791, 0.4924, 0.6512], ["Hf", 0.342, 0.8529, 0.9367], ["O", 0.7746, 0.8266, 0.7794], ["Hf", 0.0023, 0.7335, 0.7345], ["O", 0.0535, 0.3662, 0.9031], ["O", 0.4188, 0.9731, 0.9009], ["O", 0.7471, 0.281, 0.9197], ["O", 0.9086, 0.0613, 0.9167], ["O", 0.6496, 0.8572, 0.6512], ["Hf", 0.7067, 0.4152, 0.8882], ["O", 0.9698, 0.3108, 0.7038], ["O", 0.8436, 0.1845, 0.652], ["O", 0.1845, 0.8416, 0.9623], ["O", 0.2083, 0.7984, 0.7374], ["O", 0.9771, 0.0076, 0.9636], ["O", 0.2848, 0.1878, 0.8961], ["O", 0.0502, 0.7897, 0.8336], ["Hf", 0.2312, 0.1419, 0.7686], ["O", 0.0087, 0.1311, 0.7556], ["Hf", 0.4828, 0.8403, 0.6745], ["O", 0.9956, 0.0073, 0.6493], ["Hf", 0.3713, 0.3302, 0.9313], ["O", 0.3341, 0.6852, 0.6506], ["O", 0.4957, 0.5007, 0.9645], ["Hf", 0.6784, 0.6607, 0.9393], ["O", 0.8113, 0.1954, 0.9625], ["O", 0.4372, 0.2688, 0.7887], ["O", 0.0749, 0.4948, 0.7574], ["O", 0.7756, 0.6291, 0.7541], ["B", 0.1093, 0.5766, 0.7827], ["Hf", 0.1144, 0.3498, 0.7359], ["O", 0.2505, 0.3496, 0.7706], ["Hf", 0.3618, 0.5318, 0.7931], ["O", 0.023, 0.6446, 0.788], ["B", 0.7423, 0.2653, 0.9507], ["O", 0.6686, 0.1985, 0.701], ["O", 0.1137, 0.953, 0.871], ["O", 0.5882, 0.5812, 0.7905], ["O", 0.3393, 0.4825, 0.9096], ["O", 0.5888, 0.2976, 0.8546], ["O", 0.3249, 0.0536, 0.744], ["B", 0.965, 0.0119, 0.7358], ["O", 0.3913, 0.9542, 0.7027], ["Hf", 0.9063, 0.0073, 0.8036], ["Hf", 0.2926, 0.5662, 0.8724], ["O", 0.4847, 0.5025, 0.651], ["O", 0.8238, 0.6558, 0.964], ["O", 0.3041, 0.9502, 0.8417]]}, "structure_after_r2scan": {"lattice_angstrom": [[9.228, 5.328, 0.0], [-9.228, 5.328, 0.0], [0.0, 0.0, 44.629]], "sites_fractional": [["Si", 0.9974, 0.5001, 0.615], ["Si", 0.1606, 0.8328, 0.6131], ["Si", 0.9996, 0.0008, 0.6126], ["Si", 0.1656, 0.3323, 0.6143], ["Si", 0.3308, 0.6687, 0.6137], ["Si", 0.3334, 0.1702, 0.6145], ["Si", 0.4997, 0.5036, 0.6146], ["Si", 0.6653, 0.8386, 0.6148], ["Si", 0.499, 0.0031, 0.6124], ["Si", 0.6665, 0.3349, 0.6147], ["Si", 0.8368, 0.671, 0.6133], ["Si", 0.8348, 0.1701, 0.6146], ["C", 0.1638, 0.6669, 0.6004], ["C", 0.3303, 0.0013, 0.6005], ["C", 0.1675, 0.168, 0.5997], ["C", 0.3316, 0.5013, 0.6005], ["C", 0.4982, 0.8351, 0.5994], ["C", 0.5009, 0.3361, 0.6005], ["C", 0.6675, 0.6706, 0.6014], ["C", 0.8325, 0.0028, 0.6002], ["C", 0.6679, 0.1693, 0.6002], ["C", 0.8317, 0.5009, 0.6003], ["C", 0.999, 0.8359, 0.5982], ["C", 0.0006, 0.3353, 0.6004], ["Si", 0.1658, 0.6662, 0.5579], ["Si", 0.3322, 0.0001, 0.5578], ["Si", 0.1672, 0.167, 0.5576], ["Si", 0.3326, 0.4999, 0.558], ["Si", 0.4997, 0.8335, 0.5575], ["Si", 0.5003, 0.3339, 0.558], ["Si", 0.6669, 0.6674, 0.5582], ["Si", 0.8328, 0.0005, 0.5578], ["Si", 0.6675, 0.1673, 0.5577], ["Si", 0.8327, 0.4998, 0.5579], ["Si", 0.9998, 0.8338, 0.5569], ["Si", 0.0002, 0.3336, 0.558], ["C", 0.1667, 0.5, 0.5436], ["C", 0.3333, 0.8333, 0.5436], ["C", 0.1667, 1.0, 0.5436], ["C", 0.3333, 0.3333, 0.5436], ["C", 0.5, 0.6667, 0.5436], ["C", 0.5, 0.1667, 0.5436], ["C", 0.6667, 0.5, 0.5436], ["C", 0.8333, 0.8333, 0.5436], ["C", 0.6667, 1.0, 0.5436], ["C", 0.8333, 0.3333, 0.5436], ["C", 0.0, 0.6667, 0.5436], ["C", 0.0, 0.1667, 0.5436], ["Si", 0.1667, 0.5, 0.5012], ["Si", 0.3333, 0.8333, 0.5012], ["Si", 0.1667, 1.0, 0.5012], ["Si", 0.3333, 0.3333, 0.5012], ["Si", 0.5, 0.6667, 0.5012], ["Si", 0.5, 0.1667, 0.5012], ["Si", 0.6667, 0.5, 0.5012], ["Si", 0.8333, 0.8333, 0.5012], ["Si", 0.6667, 1.0, 0.5012], ["Si", 0.8333, 0.3333, 0.5012], ["Si", 0.0, 0.6667, 0.5012], ["Si", 0.0, 0.1667, 0.5012], ["C", 0.1667, 0.6667, 0.4871], ["C", 0.3333, 0.0, 0.4871], ["C", 0.1667, 0.1667, 0.4871], ["C", 0.3333, 0.5, 0.4871], ["C", 0.5, 0.8333, 0.4871], ["C", 0.5, 0.3333, 0.4871], ["C", 0.6667, 0.6667, 0.4871], ["C", 0.8333, 0.0, 0.4871], ["C", 0.6667, 0.1667, 0.4871], ["C", 0.8333, 0.5, 0.4871], ["C", 0.0, 0.8333, 0.4871], ["C", 0.0, 0.3333, 0.4871], ["Si", 0.1667, 0.6667, 0.4448], ["Si", 0.3333, 0.0, 0.4448], ["Si", 0.1667, 0.1667, 0.4448], ["Si", 0.3333, 0.5, 0.4448], ["Si", 0.5, 0.8333, 0.4448], ["Si", 0.5, 0.3333, 0.4448], ["Si", 0.6667, 0.6667, 0.4448], ["Si", 0.8333, 0.0, 0.4448], ["Si", 0.6667, 0.1667, 0.4448], ["Si", 0.8333, 0.5, 0.4448], ["Si", 0.0, 0.8333, 0.4448], ["Si", 0.0, 0.3333, 0.4448], ["C", 1.0, 0.5, 0.4308], ["C", 0.1667, 0.8333, 0.4308], ["C", 0.0, 0.0, 0.4308], ["C", 0.1667, 0.3333, 0.4308], ["C", 0.3333, 0.6667, 0.4308], ["C", 0.3333, 0.1667, 0.4308], ["C", 0.5, 0.5, 0.4308], ["C", 0.6667, 0.8333, 0.4308], ["C", 0.5, 1.0, 0.4308], ["C", 0.6667, 0.3333, 0.4308], ["C", 0.8333, 0.6667, 0.4308], ["C", 0.8333, 0.1667, 0.4308], ["Si", 1.0, 0.5, 0.3884], ["Si", 0.1667, 0.8333, 0.3884], ["Si", 0.0, 0.0, 0.3884], ["Si", 0.1667, 0.3333, 0.3884], ["Si", 0.3333, 0.6667, 0.3884], ["Si", 0.3333, 0.1667, 0.3884], ["Si", 0.5, 0.5, 0.3884], ["Si", 0.6667, 0.8333, 0.3884], ["Si", 0.5, 1.0, 0.3884], ["Si", 0.6667, 0.3333, 0.3884], ["Si", 0.8333, 0.6667, 0.3884], ["Si", 0.8333, 0.1667, 0.3884], ["C", 0.1667, 0.6667, 0.3742], ["C", 0.3333, 0.0, 0.3742], ["C", 0.1667, 0.1667, 0.3742], ["C", 0.3333, 0.5, 0.3742], ["C", 0.5, 0.8333, 0.3742], ["C", 0.5, 0.3333, 0.3742], ["C", 0.6667, 0.6667, 0.3742], ["C", 0.8333, 0.0, 0.3742], ["C", 0.6667, 0.1667, 0.3742], ["C", 0.8333, 0.5, 0.3742], ["C", 0.0, 0.8333, 0.3742], ["C", 0.0, 0.3333, 0.3742], ["H", 0.1667, 0.6667, 0.3503], ["H", 0.3333, 0.0, 0.3503], ["H", 0.1667, 0.1667, 0.3503], ["H", 0.3333, 0.5, 0.3503], ["H", 0.5, 0.8333, 0.3503], ["H", 0.5, 0.3333, 0.3503], ["H", 0.6667, 0.6667, 0.3503], ["H", 0.8333, 0.0, 0.3503], ["H", 0.6667, 0.1667, 0.3503], ["H", 0.8333, 0.5, 0.3503], ["H", 0.0, 0.8333, 0.3503], ["H", 0.0, 0.3333, 0.3503], ["Si", 0.0037, 0.4987, 0.9996], ["Si", 0.1696, 0.8332, 0.9988], ["Si", 0.9978, 0.9984, 0.9999], ["Si", 0.1713, 0.33, 0.9996], ["Si", 0.3341, 0.6654, 0.0007], ["Si", 0.3354, 0.1649, 0.9997], ["Si", 0.5005, 0.4982, 0.0012], ["Si", 0.6653, 0.8272, 0.9985], ["Si", 0.4999, 0.9957, 0.0004], ["Si", 0.6673, 0.3301, 0.0024], ["Si", 0.8341, 0.6627, 0.0006], ["Si", 0.8297, 0.1668, 0.9998], ["C", 0.1673, 0.6661, 0.014], ["C", 0.3344, 0.999, 0.0138], ["C", 0.167, 0.1634, 0.0136], ["C", 0.3335, 0.4983, 0.0142], ["C", 0.5014, 0.8299, 0.014], ["C", 0.501, 0.332, 0.0145], ["C", 0.668, 0.6644, 0.0145], ["C", 0.8302, 0.9988, 0.0128], ["C", 0.665, 0.1629, 0.0152], ["C", 0.8364, 0.4977, 0.0141], ["C", 0.0011, 0.8323, 0.0129], ["C", 0.0019, 0.3299, 0.013], ["Si", 0.1667, 0.6668, 0.0562], ["Si", 0.3333, 0.9998, 0.0561], ["Si", 0.1665, 0.166, 0.0562], ["Si", 0.3332, 0.4998, 0.0565], ["Si", 0.5004, 0.8326, 0.0563], ["Si", 0.5, 0.3329, 0.0566], ["Si", 0.6667, 0.6664, 0.0565], ["Si", 0.832, 0.9998, 0.0558], ["Si", 0.6661, 0.1654, 0.0569], ["Si", 0.8343, 0.4999, 0.0565], ["Si", 0.0006, 0.8332, 0.0559], ["Si", 0.0005, 0.3325, 0.056], ["C", 0.1667, 0.5, 0.0704], ["C", 0.3333, 0.8333, 0.0704], ["C", 0.1667, 1.0, 0.0704], ["C", 0.3333, 0.3333, 0.0704], ["C", 0.5, 0.6667, 0.0704], ["C", 0.5, 0.1667, 0.0704], ["C", 0.6667, 0.5, 0.0704], ["C", 0.8333, 0.8333, 0.0704], ["C", 0.6667, 1.0, 0.0704], ["C", 0.8333, 0.3333, 0.0704], ["C", 0.0, 0.6667, 0.0704], ["C", 0.0, 0.1667, 0.0704], ["Si", 0.1667, 0.5, 0.1128], ["Si", 0.3333, 0.8333, 0.1128], ["Si", 0.1667, 1.0, 0.1128], ["Si", 0.3333, 0.3333, 0.1128], ["Si", 0.5, 0.6667, 0.1128], ["Si", 0.5, 0.1667, 0.1128], ["Si", 0.6667, 0.5, 0.1128], ["Si", 0.8333, 0.8333, 0.1128], ["Si", 0.6667, 1.0, 0.1128], ["Si", 0.8333, 0.3333, 0.1128], ["Si", 0.0, 0.6667, 0.1128], ["Si", 0.0, 0.1667, 0.1128], ["C", 0.1667, 0.6667, 0.127], ["C", 0.3333, 0.0, 0.127], ["C", 0.1667, 0.1667, 0.127], ["C", 0.3333, 0.5, 0.127], ["C", 0.5, 0.8333, 0.127], ["C", 0.5, 0.3333, 0.127], ["C", 0.6667, 0.6667, 0.127], ["C", 0.8333, 0.0, 0.127], ["C", 0.6667, 0.1667, 0.127], ["C", 0.8333, 0.5, 0.127], ["C", 0.0, 0.8333, 0.127], ["C", 0.0, 0.3333, 0.127], ["Si", 0.1667, 0.6667, 0.1693], ["Si", 0.3333, 0.0, 0.1693], ["Si", 0.1667, 0.1667, 0.1693], ["Si", 0.3333, 0.5, 0.1693], ["Si", 0.5, 0.8333, 0.1693], ["Si", 0.5, 0.3333, 0.1693], ["Si", 0.6667, 0.6667, 0.1693], ["Si", 0.8333, 0.0, 0.1693], ["Si", 0.6667, 0.1667, 0.1693], ["Si", 0.8333, 0.5, 0.1693], ["Si", 0.0, 0.8333, 0.1693], ["Si", 0.0, 0.3333, 0.1693], ["C", 1.0, 0.5, 0.1832], ["C", 0.1667, 0.8333, 0.1832], ["C", 0.0, 0.0, 0.1832], ["C", 0.1667, 0.3333, 0.1832], ["C", 0.3333, 0.6667, 0.1832], ["C", 0.3333, 0.1667, 0.1832], ["C", 0.5, 0.5, 0.1832], ["C", 0.6667, 0.8333, 0.1832], ["C", 0.5, 1.0, 0.1832], ["C", 0.6667, 0.3333, 0.1832], ["C", 0.8333, 0.6667, 0.1832], ["C", 0.8333, 0.1667, 0.1832], ["Si", 1.0, 0.5, 0.2257], ["Si", 0.1667, 0.8333, 0.2257], ["Si", 0.0, 0.0, 0.2257], ["Si", 0.1667, 0.3333, 0.2257], ["Si", 0.3333, 0.6667, 0.2257], ["Si", 0.3333, 0.1667, 0.2257], ["Si", 0.5, 0.5, 0.2257], ["Si", 0.6667, 0.8333, 0.2257], ["Si", 0.5, 1.0, 0.2257], ["Si", 0.6667, 0.3333, 0.2257], ["Si", 0.8333, 0.6667, 0.2257], ["Si", 0.8333, 0.1667, 0.2257], ["C", 0.1667, 0.6667, 0.2398], ["C", 0.3333, 0.0, 0.2398], ["C", 0.1667, 0.1667, 0.2398], ["C", 0.3333, 0.5, 0.2398], ["C", 0.5, 0.8333, 0.2398], ["C", 0.5, 0.3333, 0.2398], ["C", 0.6667, 0.6667, 0.2398], ["C", 0.8333, 0.0, 0.2398], ["C", 0.6667, 0.1667, 0.2398], ["C", 0.8333, 0.5, 0.2398], ["C", 0.0, 0.8333, 0.2398], ["C", 0.0, 0.3333, 0.2398], ["H", 0.1667, 0.6667, 0.2638], ["H", 0.3333, 0.0, 0.2638], ["H", 0.1667, 0.1667, 0.2638], ["H", 0.3333, 0.5, 0.2638], ["H", 0.5, 0.8333, 0.2638], ["H", 0.5, 0.3333, 0.2638], ["H", 0.6667, 0.6667, 0.2638], ["H", 0.8333, 0.0, 0.2638], ["H", 0.6667, 0.1667, 0.2638], ["H", 0.8333, 0.5, 0.2638], ["H", 0.0, 0.8333, 0.2638], ["H", 0.0, 0.3333, 0.2638], ["B", 0.7181, 0.6476, 0.7813], ["O", 0.8667, 0.6865, 0.6496], ["O", 0.0909, 0.9817, 0.921], ["O", 0.1324, 0.8214, 0.6497], ["O", 0.5818, 0.4333, 0.9173], ["B", 0.3122, 0.9247, 0.7272], ["Hf", 0.4881, 0.9343, 0.8597], ["O", 0.0169, 0.4929, 0.963], ["O", 0.2464, 0.655, 0.908], ["O", 0.8954, 0.9855, 0.7109], ["O", 0.1044, 0.5187, 0.8545], ["O", 0.374, 0.4409, 0.8378], ["Hf", 0.745, 0.1867, 0.8271], ["O", 0.8671, 0.8921, 0.8428], ["O", 0.6343, 0.3361, 0.7537], ["O", 0.4709, 0.3069, 0.7026], ["Hf", 0.8428, 0.3539, 0.6826], ["O", 0.3197, 0.4875, 0.714], ["O", 0.4423, 0.7315, 0.8584], ["O", 0.4549, 0.6268, 0.7562], ["O", 0.7941, 0.7225, 0.9017], ["O", 0.8849, 0.1456, 0.8085], ["O", 0.6675, 0.3217, 0.652], ["O", 0.3292, 0.6648, 0.9634], ["O", 0.9297, 0.5673, 0.8804], ["Hf", 0.4975, 0.1591, 0.6819], ["O", 0.1632, 0.3131, 0.6514], ["O", 0.7108, 0.0703, 0.868], ["O", 0.1944, 0.3388, 0.9621], ["O", 0.9975, 0.7525, 0.6941], ["O", 0.1206, 0.0288, 0.8034], ["B", 0.1938, 0.904, 0.8497], ["Hf", 0.5328, 0.3837, 0.8325], ["Hf", 0.349, 0.3575, 0.6795], ["O", 0.1672, 0.2127, 0.7052], ["B", 0.0096, 0.6897, 0.8122], ["O", 0.2508, 0.602, 0.8011], ["Hf", 0.8535, 0.1769, 0.9008], ["O", 0.8702, 0.6426, 0.8162], ["O", 0.5004, 0.7357, 0.709], ["B", 0.9752, 0.4808, 0.8663], ["O", 0.4965, 0.0086, 0.6492], ["B", 0.4275, 0.6207, 0.7267], ["O", 0.6775, 0.3225, 0.8054], ["O", 0.343, 0.1796, 0.9633], ["B", 0.9913, 0.0079, 0.934], ["O", 0.662, 0.804, 0.962], ["O", 0.8429, 0.4855, 0.722], ["B", 0.7449, 0.4643, 0.7443], ["B", 0.5827, 0.2943, 0.782], ["B", 0.1755, 0.0409, 0.8964], ["O", 0.4986, 0.9832, 0.964], ["Hf", 0.1647, 0.4858, 0.9369], ["O", 0.5736, 0.0148, 0.8184], ["Hf", 0.8805, 0.7339, 0.8614], ["O", 0.8574, 0.338, 0.8638], ["O", 0.6821, 0.5363, 0.8578], ["O", 0.6752, 0.3187, 0.9657], ["O", 0.0204, 0.9056, 0.7457], ["B", 0.9992, 0.7552, 0.6637], ["O", 0.3456, 0.1838, 0.6517], ["Hf", 0.986, 0.1337, 0.6778], ["O", 0.9819, 0.4898, 0.6514], ["Hf", 0.3427, 0.8409, 0.9373], ["O", 0.7694, 0.7912, 0.7829], ["Hf", 0.0034, 0.7129, 0.735], ["O", 0.0443, 0.3489, 0.9044], ["O", 0.434, 0.9543, 0.9014], ["O", 0.739, 0.2644, 0.9198], ["O", 0.9049, 0.0402, 0.9171], ["O", 0.6523, 0.8531, 0.6511], ["Hf", 0.7077, 0.4042, 0.8888], ["O", 0.979, 0.3047, 0.7046], ["O", 0.8489, 0.1822, 0.6522], ["O", 0.1864, 0.8359, 0.9622], ["O", 0.212, 0.786, 0.7353], ["O", 0.982, 0.0019, 0.9641], ["O", 0.2853, 0.1783, 0.8969], ["O", 0.0885, 0.7753, 0.8367], ["Hf", 0.2339, 0.1258, 0.7688], ["O", 0.0239, 0.1177, 0.7552], ["Hf", 0.4851, 0.8352, 0.6741], ["O", 0.9985, 0.0026, 0.6491], ["Hf", 0.3718, 0.3234, 0.9321], ["O", 0.3356, 0.6817, 0.6505], ["O", 0.4994, 0.4962, 0.9642], ["Hf", 0.6806, 0.6525, 0.9387], ["O", 0.8101, 0.187, 0.9623], ["O", 0.4402, 0.2424, 0.7908], ["O", 0.1025, 0.4916, 0.7583], ["O", 0.7794, 0.5985, 0.7579], ["B", 0.144, 0.5839, 0.7822], ["Hf", 0.1271, 0.3395, 0.7357], ["O", 0.2618, 0.3368, 0.7714], ["Hf", 0.3796, 0.5205, 0.7933], ["O", 0.0628, 0.6561, 0.7867], ["B", 0.7383, 0.255, 0.9508], ["O", 0.674, 0.1877, 0.7004], ["O", 0.1274, 0.9399, 0.8725], ["O", 0.5939, 0.5448, 0.7965], ["O", 0.3336, 0.4685, 0.9095], ["O", 0.5659, 0.2602, 0.8614], ["O", 0.3235, 0.0406, 0.7428], ["B", 0.9714, 0.997, 0.7354], ["O", 0.3956, 0.9486, 0.7018], ["Hf", 0.9118, 0.9764, 0.8033], ["Hf", 0.2899, 0.5468, 0.8718], ["O", 0.4885, 0.5001, 0.6509], ["O", 0.8256, 0.6524, 0.9639], ["O", 0.3307, 0.9652, 0.8433]]}, "definitions": "The barrier for holes is the channel's valence edge less the insulator's, and that for electrons is the insulator's conduction edge less the channel's. By our own rule, the glass's valence edge passes over one filled level for every 20 anions, which in oxides usually puts it 0.2 to 0.7 eV under the highest, and with nitrogen can put it further. Its conduction edge passes over up to as many empty levels that are spread over fewer than ten atoms.", "run_times": ["r²SCAN and HSE06 on the channel's crystal (8 atoms): 8 s on 16 vCPUs (Intel Xeon).", "melt, quench and vibrations of the glass with PET-MAD, 6 runs (112 atoms): 1,293 to 2,456 s each on 4 vCPUs (AMD EPYC, Intel Xeon).", "r²SCAN relaxation of the glass in the DFT code, 6 runs (112 atoms): 254 to 1,064 s each on 16 vCPUs (AMD EPYC, Intel Xeon).", "levels of the glass in the DFT code, once with HSE06 and twice with dielectric-dependent PBE0, 6 runs (112 atoms): 406 to 943 s each on 16 vCPUs (AMD EPYC, Intel Xeon).", "melt and quench of the insulator on the channel with PET-MAD, 10 runs (278 atoms): 622 to 1,452 s each on 16 vCPUs (AMD EPYC, Intel Xeon).", "r²SCAN relaxation of the stack in the DFT code, 10 runs (374 atoms): 178 to 720 s each on 16 vCPUs (AMD EPYC, Intel Xeon)."]}